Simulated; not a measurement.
{"formula": "Li8PbO6", "space_group": "R-3", "property": "point defect", "of": {"defect": "Cr on Li's site", "site_is_one_of": [["Li", "6c", 0, 0, 0.3491], ["Li", "18f", 0.0199, 0.3712, 0.8787]]}, "method": {"name": "HSE06 supercell at one k-point, with the atoms held where r²SCAN left them after a search in PBEsol, and corrected for its size", "program": "VASP 6.6.1, with our DFT code for the band gap and the permittivities, and pydefect 0.10.1 for the correction", "known_error": "Twelve levels of V to Ni in five semiconductors, none an oxide or halide, lay 0.2 eV too near the valence band on average and up to 0.75."}, "notes": ["Charges from +5 to −3 were calculated, in a supercell of 90 atoms whose images lie 9.9 Å apart. There, at one mean-value k-point, away from Γ, VASP relaxed 53 defect structures with PBEsol, and then, with r²SCAN, the best at each charge that the defect held. A relaxation stops, often at its first step in the second functional, once it is predicted to gain under 4 meV more in the first or 8 meV in the second, and that gain is counted. One that runs out of steps may have up to 50 meV left. The size correction (after Kumagai and Oba) uses a static permittivity of 11.9 to 12.2 by axis.", "Only the nearest neighbours are listed, so longer bonds may be left out.", "The remaining notes are on the crystal's structure and ground state.", "The gap in r²SCAN is typically 20 to 30% too narrow, by our tests."], "caution": "Some of these results are doubtful; see the notes after them.", "values": {"host_band_gap_eV": 4.08, "stable_charges": [4, 3, 2, 1, 0, -1, -3], "transition_levels": [{"charges": "+4/+3", "above_valence_band_eV": 0.13, "below_conduction_band_eV": 3.96}, {"charges": "+3/+2", "above_valence_band_eV": 2.47, "below_conduction_band_eV": 1.62}, {"charges": "+2/+1", "above_valence_band_eV": 2.59, "below_conduction_band_eV": 1.49}, {"charges": "+1/0", "above_valence_band_eV": 3.08, "below_conduction_band_eV": 1.0}, {"charges": "0/-1", "above_valence_band_eV": 3.13, "below_conduction_band_eV": 0.96}, {"charges": "-1/-3", "above_valence_band_eV": 3.91, "below_conduction_band_eV": 0.17}]}, "structure": {"cell": {"a": 5.521, "c": 15.626}, "sites": [["Li", "6c", 0, 0, 0.3491], ["Li", "18f", 0.0199, 0.3712, 0.8787], ["Pb", "3a", 0, 0, 0], ["O", "18f", 0.0083, 0.3559, 0.7507]], "relaxed_in": "r²SCAN", "starting_structure": "a measured one from the Crystallography Open Database"}, "ground_state": {"method": "r²SCAN", "program": "our DFT code", "energy_above_hull_meV_per_atom": 0, "magnetic_order": "none"}, "notes_on_the_results": {"notes": ["VASP then ran HSE06 on nine of the defect's structures and on the perfect cell, with the atoms held. Those are the states that were stable in r²SCAN or might become so, with any other spin that lay lowest in PBEsol but that neither of the two could hold, and the hybrid hasn't tested any other charge. The valence-band top is the perfect cell's highest level, moved by r²SCAN's step from its k-point to the true top, and the gap of 4.1 eV is HSE06's by our DFT code. These values leave out spin–orbit coupling, which widens the ground state's gap by 0.02 eV.", "As the Fermi level rises through the gap, the defect's charge goes from +4 to +3, then +2, then +1, then 0, then −1, then −3. (+4/+3) lies 0.13 eV above the valence-band top and 3.96 eV below the conduction-band bottom. (+3/+2) lies 2.47 eV above the valence-band top and 1.62 eV below the conduction-band bottom. (+2/+1) lies 2.59 eV above the valence-band top and 1.49 eV below the conduction-band bottom. (+1/0) lies 3.08 eV above the valence-band top and 1.00 eV below the conduction-band bottom. (0/−1) lies 3.13 eV above the valence-band top and 0.96 eV below the conduction-band bottom. (−1/−3) lies 3.91 eV above the valence-band top and 0.17 eV below the conduction-band bottom. It takes more than one electron at once (negative U), and there the charge −2 lies 0.13 eV higher.", "Counting from the valence-band top, the study from r²SCAN's energies, in the same gap, has (+4/+3) at 0.51 eV; (+3/+2) at 2.45 eV; (+2/+1) at 2.68 eV; (+1/0) at 3.04 eV; (0/−1) at 3.24 eV; (−1/−3) at 3.93 eV.", "At a charge of +3, with two unpaired electrons and 95% of the atoms' spin on one Cr, it has 4 O at 1.74 to 1.79 Å, where Li had 4 O at 1.87 to 2.00 Å. At a charge of +2, with three unpaired electrons and 63% of the atoms' spin on one Cr, it has 4 O at 1.76 to 1.82 Å, where Li had 4 O at 1.87 to 2.00 Å. At a charge of +4, with one unpaired electron and 92% of the atoms' spin on one Cr, it has 4 O at 1.68 to 1.72 Å, where Li had 4 O at 1.87 to 2.00 Å. At a charge of +1, with two unpaired electrons and 94% of the atoms' spin on one Cr, it has 4 O at 1.75 to 1.83 Å, where Li had 4 O at 1.87 to 2.00 Å. At a charge of 0, with three unpaired electrons and 65% of the atoms' spin on one Cr, it has 4 O at 1.76 to 1.91 Å, where Li had 4 O at 1.87 to 2.00 Å, and lies 0.3 Å off the site.", "At a charge of +4, HSE06 leaves a force of 0.8 eV/Å, net of any in the perfect cell, on an atom, so that state might gain up to some tenths of an eV by relaxing.", "At a charge of +3 at least one starting structure didn't settle, or rearranged the whole cell, and is left out. It didn't settle on every site, so a lower one may have been missed. Where Cr has a partly filled d or f shell, its levels are less sure, since its structures and spins come from semilocal functionals, and a hybrid too can misplace such a shell. That near the valence-band top, and at so high a charge, (+4/+3) may not lie in the gap at all, given the error of the correction for the cell's size. That near the conduction-band bottom, and at so high a charge, (−1/−3) may not lie in the gap at all, given the error of the correction for the cell's size.", "In r²SCAN another spin lay about as low at a charge of +2. The hybrid may not have been run with that spin, so such a charge may be more stable than it seems here.", "The charges +2 and 0 are stable by 0.06 eV at most, which is within this method's error, so they may not all be stable. In the study in r²SCAN, the last hole at a charge of +4 is bound hardly more deeply, if at all, than one that traps itself in the perfect crystal, which gains 0.64 eV with its self-interaction avoided. So it may belong or pass to the host, and that charge may not be stable. In the study in r²SCAN, the last electron at a charge of −3 is bound hardly more deeply, if at all, than one that traps itself in the perfect crystal, which gains 0.67 eV with its self-interaction avoided. So it may belong or pass to the host, and that charge may not be stable. In such a compound of Pb, HSE06's gap may be too wide as well as too narrow, and the levels' depths err with it."]}, "run_times": {"this_property": ["Our DFT code, r²SCAN single point (15 atoms, 4×4×4 k-mesh): 6 s on 4 vCPUs (AMD EPYC).", "Our DFT code, HSE06 single point with band energies (15 atoms, 50 k-points, bands at 2 k-points): 29 s on 16 vCPUs (AMD EPYC).", "Our DFT code, r²SCAN single point with band energies (15 atoms, 196 k-points, bands at 4 k-points): 7 s on 4 vCPUs (AMD EPYC).", "Our DFT code, r²SCAN DFPT Γ-point phonons, permittivity and Born charges with their ground state (15 atoms, 4×4×4 k-mesh, further k-points of its own for the field's response): 15 s on 16 vCPUs (AMD EPYC).", "pydefect, finite-size charge corrections, 66 runs: 2 to 3 s each on 4 vCPUs, summing to 2.6 min.", "Its runs, timed or not, include those on the perfect crystal, and the semilocal search for the defect's structures."]}}